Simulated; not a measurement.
{"what": "the Si 2p and O 1s XPS lines at a defect", "defect": "a dangling bond on Si, backed by three Si (a centre of the Pb family)", "place": "0.9 Å into the Si from interface 1, the upper (110) face of Si under SiO₂", "stack": "HfO₂/SiO₂ on Si(110)", "series": ["XPS lines: the dangling bonds of one stack, in a stack of HfO₂/SiO₂ on Si(110)"], "model": "The clean cell has 290 atoms and is 10.9 × 11.5 Å in the plane. It repeats 15 Å of Si, 5 Å of amorphous SiO₂, 10 Å of amorphous HfO₂ and 5 Å of amorphous SiO₂, with no vacuum. The cell is a periodic stack of 15 Å of Si(110), at its own r²SCAN lattice in the plane, and 10 Å of amorphous HfO₂, of about 8.9 g/cm³, with 5 Å of amorphous SiO₂ between them on each side. The channel's two faces have 20 Si–O and 4 Si–H bonds. The film has just enough oxygen to close every shell. The learned potentials NEP89 and PET-MAD melted the film and cooled it over about 160 ps, with restraints that kept the faces' chosen bonds, the layers and a small dipole, and kept it from crystallising. It was chosen from several such quenches for a clean gap and a weak field in the channel, in r²SCAN. r²SCAN made and undid 24 defects in it, to let it settle, and relaxed its atoms and its period. A real interface has many local structures, and this is only one model.", "method": "XPS binding energies by ΔSCF in VASP 6.6.1, with plane waves to 420 eV and PAW potentials, in the screened hybrid HSE06, the meta-GGA r²SCAN and the GGA PBEsol, each self-consistent. A binding energy is the total energy with one core electron taken from one atom, less the ground state's, with the atoms held. The valence electrons relax about the hole. The hole is spherical and has no spin, and the other core electrons are frozen, so there are no multiplets, spin–orbit splittings, satellites or widths. The structures were relaxed beforehand in our DFT code's HSE06. The runs have the one k-point (¼, ¼, ¼). The electron leaves the cell, and the hole's periodic images are removed by this study's own solution of Komsa and Pasquarello's model, with the layers' calculated optical permittivities. That leaves a lone hole at its nearest interface, with the thick layer on each side going on for ever, and with any layer of under 8.5 Å between them as it is. No layer has free carriers. The defect has the lowest form that a search found near its site, from starts that were built by rule or proposed by learned potentials. It's named as it was built, and its bonds show what it became. Only a few of the added and near atoms have a hole. Most near ones were picked for a bond to an added atom or for the largest change of their potential in our DFT code, so they aren't typical. Each charge has the spin that a search for lower electronic states found in our DFT code, and keeps it with the hole. Of the charges that stayed at the defect, those given are up to three that HSE06 has lowest as the Fermi level crosses the gap of Si, with the one at its top, and the neutral one of a bare O vacancy. None under −4 was tried, and those over +4 only for some impurities and added protons. The defect's own images are removed by that model too, with static permittivities, and its cell is lined up with the clean stack at the far atoms. The PAW files are H, Hf_sv_GW, O and Si_GW. VASP's warning from BRMIX comes once, as a charged cell's run starts from neutral atoms' densities, and is harmless there. Where mixing didn't settle, a run went on by direct minimisation, and any error from FEXCP is that first try's.", "known_errors": "Against measurements, this study's HSE06 values (r²SCAN's at metals) were off on average by 0.32 eV (28.4%) in 55 shifts of atoms at interfaces or defects (with the right sign in 50 of the 51 of 0.3 eV or more), 0.33 eV (12.1%) in 16 shifts between layers (with the right sign in 16 of the 16 of 0.3 eV or more) and 0.42 eV (42% of a typical shift of 1 eV) in 38 lines counted from another element's or from a metal's Fermi level. Our marks are 25% with nine right signs in ten for each of the first two groups, and 0.5 eV for the third. By those, the first misses. Without GeO₂'s values, whose miss led us to change Ge's PAW file, the first group was 0.29 eV (26.6%) off, and the first misses. 49 more measured values have no calculated one. A measured peak's assignment to a bonding is itself often inferred, and some were measured on another shell, as Ga's and Ge's 3d. Of the shifts in the first two groups, Si's 36 were 0.20 eV (10.8%) off; O's 12 were 0.50 eV (32.1%) off. As a test of the frozen core, HSE06's shifts between gas molecules were set against all-electron ΔSCF in PySCF: Si 2p was, on average over 5 shifts, 0.26 eV (12%) too large; O 1s was, on average over 15 shifts, 0.02 eV (1%) off. In r²SCAN, a cell of twice the area moved six shifts in three clean stacks by up to 0.04 eV (4% of a shift of 1 eV), and a 4 × 4 mesh of k-points by up to 0.01. A shift between two layers includes this model's interface dipole. Its error can only be judged from the band offsets, which have the functional's own error too. In our DFT code's HSE06 its barrier for holes from Si into amorphous SiO₂, as a mean over its interfaces, is 0.91 eV (20%) under the median of 4 laboratories' measurements. In our DFT code's HSE06 its barrier for holes from amorphous HfO₂ into amorphous SiO₂, as a mean over its interfaces, is 0.26 eV (25%) under the median of 2 laboratories' measurements. Over this study's defects the size checks average 0.02, 0.03 and 0.07 eV at charges 0, ±1 and ±2 (about 9, 3 and 6% of the initial-state changes), though far-reaching forms have none. At ±3 and ±4, where few have one, the correction for the defect's images averages 0.4 eV (25%). No higher charge has one, so those are the least sure. ", "notes": ["An unpaired electron splits the lines of the atoms that it lies on, and the values are of the mean.", "No value is given where the hole pulls an empty level under the filled ones, and draws electrons into it, which sudden photoemission need not do. That is so in r²SCAN and PBEsol for Si94 in charge +1 and Si94 in charge 0.", "No value is given where it wasn't run, as r²SCAN's hole had drawn electrons into an empty level. That is so in HSE06 for Si94 in charge 0."], "conventions": "A shift is positive where the binding energy is higher, and counts from a layer's mean line in the clean stack: Si 2p from that of the Si and O 1s from that of the amorphous SiO₂ between interfaces 1 and 2. A mean line is that of the layer's regular inner atoms, with their mean initial state and the mean screening of up to three of them. A shift's initial-state part is that of the core's Kohn–Sham level in the ground state, and its final-state part is the rest, which comes from how the hole is screened. Each binding energy is calculated as a difference from the same line in a gas, and put on an absolute scale by the measured Si 2p at 107.3 eV in SiH₄ (as given in Ozaki, arXiv:1607.05544, 2016) and O 1s at 539.9 eV in H₂O (as given in Huang, J. Chem. Theory Comput., 20, 7990, 2024). A shift uses no measured value. The valence edge of Si is its bulk's, at the layer's middle in the clean stack, in each functional's own bands, and a crystal's includes spin–orbit coupling. Its distance from this cell's last filled level is our DFT code's, with r²SCAN's for PBEsol. A measurement from the Fermi level is higher by that level's height over the edge. An IAO charge is an atom's charge in our DFT code's intrinsic atomic orbitals, in HSE06, without the hole. Atoms keep their numbers in the clean stack. A depth counts from the plane that divides two layers, which an interface's own atoms can lie on either side of. Interface 1 is the upper (110) face of Si under SiO₂. Interface 2 is the first interface of SiO₂ with HfO₂. Interface 3 is the second interface of SiO₂ with HfO₂. Interface 4 is the lower (110) face of Si under SiO₂. Added atoms follow the last. A change is an atom's binding energy with the defect, less its own in the clean stack. Places in Å count from the defect's centre, with z across the layers. A size check is what a cell of twice the area, relaxed again, would add to a line's initial-state part, going by the potential at that atom in our DFT code's HSE06. The values don't include it.", "mean_lines_of_the_clean_stack": [{"line": "Si 2p", "layer": "Si", "inner_atoms": 48, "of_which_a_hole_counts_in_the_mean": 1, "shift_eV": "the zero", "Si 2p binding energy from the valence edge of Si, eV": {"HSE06": 99.12, "r²SCAN": 99.26, "PBEsol": 99.57}, "standard_deviation_of_their_initial_state_shifts_in_PBEsol_eV": 0.06, "slope_of_the_layer's_initial_state_shifts_along_z_in_PBEsol_eV_per_nm": 0.02, "part of the line that is screening by the other layers, in the continuum model, eV": 0.03}, {"line": "Si 2p", "layer": "amorphous SiO₂ between interfaces 1 and 2", "inner_atoms": 9, "of_which_a_hole_counts_in_the_mean": 3, "shift_eV": {"HSE06": 3.37, "r²SCAN": 3.46, "PBEsol": 3.07}, "Si 2p binding energy from the valence edge of Si, eV": {"HSE06": 102.49, "r²SCAN": 102.73, "PBEsol": 102.64}, "standard_deviation_of_their_initial_state_shifts_in_PBEsol_eV": 0.2, "slope_of_the_layer's_initial_state_shifts_along_z_in_PBEsol_eV_per_nm": 0.42, "part of the line that is screening by the other layers, in the continuum model, eV": -0.66}, {"line": "O 1s", "layer": "amorphous SiO₂ between interfaces 1 and 2", "inner_atoms": 19, "of_which_a_hole_counts_in_the_mean": 3, "shift_eV": "the zero", "O 1s binding energy from the valence edge of Si, eV": {"HSE06": 531.88, "r²SCAN": 532.19, "PBEsol": 532.32}, "standard_deviation_of_their_initial_state_shifts_in_PBEsol_eV": 0.23, "slope_of_the_layer's_initial_state_shifts_along_z_in_PBEsol_eV_per_nm": 0.42, "part of the line that is screening by the other layers, in the continuum model, eV": -0.62}, {"line": "O 1s", "layer": "amorphous HfO₂", "inner_atoms": 29, "of_which_a_hole_counts_in_the_mean": 3, "shift_eV": {"HSE06": -1.73, "r²SCAN": -1.76, "PBEsol": -1.64}, "O 1s binding energy from the valence edge of Si, eV": {"HSE06": 530.15, "r²SCAN": 530.42, "PBEsol": 530.68}, "standard_deviation_of_their_initial_state_shifts_in_PBEsol_eV": 0.32, "slope_of_the_layer's_initial_state_shifts_along_z_in_PBEsol_eV_per_nm": -0.18, "part of the line that is screening by the other layers, in the continuum model, eV": 0.01}, {"line": "Si 2p", "layer": "amorphous SiO₂ between interfaces 3 and 4", "inner_atoms": 11, "of_which_a_hole_counts_in_the_mean": 3, "shift_eV": {"HSE06": 3.28, "r²SCAN": 3.4, "PBEsol": 3.05}, "Si 2p binding energy from the valence edge of Si, eV": {"HSE06": 102.41, "r²SCAN": 102.66, "PBEsol": 102.62}, "standard_deviation_of_their_initial_state_shifts_in_PBEsol_eV": 0.23, "slope_of_the_layer's_initial_state_shifts_along_z_in_PBEsol_eV_per_nm": 0.2, "part of the line that is screening by the other layers, in the continuum model, eV": -0.57}, {"line": "O 1s", "layer": "amorphous SiO₂ between interfaces 3 and 4", "inner_atoms": 14, "of_which_a_hole_counts_in_the_mean": 3, "shift_eV": {"HSE06": -0.12, "r²SCAN": -0.11, "PBEsol": -0.07}, "O 1s binding energy from the valence edge of Si, eV": {"HSE06": 531.76, "r²SCAN": 532.08, "PBEsol": 532.25}, "standard_deviation_of_their_initial_state_shifts_in_PBEsol_eV": 0.2, "slope_of_the_layer's_initial_state_shifts_along_z_in_PBEsol_eV_per_nm": 0.2, "part of the line that is screening by the other layers, in the continuum model, eV": -0.55}], "the_same_atoms_in_the_clean_stack": [{"atom": "Si94", "place": "0.9 Å into the Si from interface 1", "bonds_angstrom": {"H106": 1.463, "Si87": 2.319, "Si89": 2.32, "Si79": 2.325}, "iao_charge": 0.02, "Si 2p shift, eV": {"HSE06": -0.38, "r²SCAN": -0.36, "PBEsol": -0.38}, "parts_of_PBEsol's_shift_eV": {"initial_state": -0.68, "final_state": 0.3}}, {"atom": "O152", "place": "1.6 Å into the amorphous SiO₂ from interface 1", "bonds_angstrom": {"Si264": 1.626, "Si277": 1.631}, "bond_angles_degrees": [135], "iao_charge": -0.93, "O 1s shift, eV": {"HSE06": -0.58, "r²SCAN": -0.57, "PBEsol": -0.53}, "parts_of_PBEsol's_shift_eV": {"initial_state": -0.3, "final_state": -0.23}}, {"atom": "Si264", "place": "1.4 Å into the amorphous SiO₂ from interface 1", "bonds_angstrom": {"O176": 1.6, "O108": 1.609, "O107": 1.619, "O152": 1.626}, "iao_charge": 1.79, "Si 2p shift, eV": {"HSE06": 2.99, "r²SCAN": 3.1, "PBEsol": 2.74}, "parts_of_PBEsol's_shift_eV": {"initial_state": 1.05, "final_state": 1.69}}], "with_the_defect": [{"charge": "+1", "net_spin_moment_mu_B": 0, "Fermi levels at which our DFT code's HSE06 has it lowest of the charges that stayed at the defect, in eV over the valence edge of Si where that layer comes nearest, in a gap of 1.13 eV": [0.0, 0.32], "place": "0.5 Å into the Si from interface 1", "new_bonds_angstrom": {"Si94–O152": 1.96}, "atoms_with_a_hole": [{"atom": "Si94", "which": "0.0 Å from the defect's centre", "place": "0.5 Å into the Si from interface 1", "bonds_angstrom": {"O152": 1.963, "Si89": 2.325, "Si79": 2.359, "Si87": 2.439}, "iao_charge": 0.32, "Si 2p shift, eV": {"HSE06": 1.54}, "change_eV": {"HSE06": 1.92}, "size_check_eV": 0.06}, {"atom": "O152", "which": "2.0 Å from the defect's centre", "place": "1.0 Å into the amorphous SiO₂ from interface 1", "bonds_angstrom": {"Si277": 1.774, "Si264": 1.808, "Si94": 1.963}, "bond_angles_degrees": [113, 121, 123], "iao_charge": -0.82, "O 1s shift, eV": {"HSE06": 1.07, "r²SCAN": 0.97, "PBEsol": 0.82}, "parts_of_PBEsol's_shift_eV": {"initial_state": 1.96, "final_state": -1.14}, "change_eV": {"HSE06": 1.65, "r²SCAN": 1.54, "PBEsol": 1.34}, "parts_of_PBEsol's_change_eV": {"initial_state": 2.26, "final_state": -0.92}, "size_check_eV": -0.02}, {"atom": "Si264", "which": "3.3 Å from the defect's centre", "place": "1.3 Å into the amorphous SiO₂ from interface 1", "bonds_angstrom": {"O176": 1.584, "O108": 1.594, "O107": 1.605, "O152": 1.808}, "iao_charge": 1.77, "Si 2p shift, eV": {"HSE06": 3.88, "r²SCAN": 3.92, "PBEsol": 3.44}, "parts_of_PBEsol's_shift_eV": {"initial_state": 1.94, "final_state": 1.5}, "change_eV": {"HSE06": 0.88, "r²SCAN": 0.81, "PBEsol": 0.7}, "parts_of_PBEsol's_change_eV": {"initial_state": 0.89, "final_state": -0.19}, "size_check_eV": 0.03}], "near_atoms_angstrom": {"Si94": [0.0, 0.0, 0.0], "O152": [1.04, -0.53, 1.58], "Si89": [-1.38, -1.86, -0.15], "Si79": [1.29, 0.07, -1.97], "Si87": [-1.35, 2.03, -0.09], "O101": [-1.64, -2.03, 1.48], "Si277": [1.94, 0.68, 2.52], "Si264": [1.64, -2.21, 1.83], "O105": [2.64, 1.57, 1.35], "O99": [-1.99, 2.6, 1.33], "O108": [0.91, -3.3, 0.93], "Si96": [-0.09, -3.75, -0.32], "Si84": [2.64, -1.87, -2.03], "O252": [0.85, 1.42, 3.46], "Si67": [-0.16, 0.08, -3.85], "Si82": [2.67, 1.96, -2.0], "Si91": [0.02, 3.91, -0.33]}, "PBEsol's initial-state changes of the near atoms' lines, with no hole, eV": {"Si94 2p": 1.92, "O152 1s": 2.26, "Si89 2p": 0.34, "Si79 2p": 0.37, "Si87 2p": 0.7, "O101 1s": 0.32, "Si277 2p": 0.83, "Si264 2p": 0.89, "O105 1s": 0.46, "O99 1s": 0.28, "O108 1s": 0.46, "Si96 2p": 0.22, "Si84 2p": 0.11, "O252 1s": 0.57, "Si67 2p": 0.32, "Si82 2p": 0.09, "Si91 2p": 0.24}}, {"charge": "0", "net_spin_moment_mu_B": 1, "hirshfeld_spins_in_dft's_HSE06": {"Si94": 0.52}, "Fermi levels at which our DFT code's HSE06 has it lowest of the charges that stayed at the defect, in eV over the valence edge of Si where that layer comes nearest, in a gap of 1.13 eV": [0.32, 1.13], "place": "0.9 Å into the Si from interface 1", "atoms_with_a_hole": [{"atom": "Si94", "which": "0.0 Å from the defect's centre", "place": "0.9 Å into the Si from interface 1", "bonds_angstrom": {"Si89": 2.298, "Si79": 2.303, "Si87": 2.322}, "bond_angles_degrees": [108, 115, 118], "iao_charge": -0.09, "size_check_eV": 0.01}, {"atom": "O152", "which": "3.0 Å from the defect's centre", "place": "1.5 Å into the amorphous SiO₂ from interface 1", "bonds_angstrom": {"Si277": 1.64, "Si264": 1.642}, "bond_angles_degrees": [129], "iao_charge": -0.92, "O 1s shift, eV": {"HSE06": -0.49, "r²SCAN": -0.49, "PBEsol": -0.47}, "parts_of_PBEsol's_shift_eV": {"initial_state": -0.08, "final_state": -0.39}, "change_eV": {"HSE06": 0.09, "r²SCAN": 0.08, "PBEsol": 0.05}, "parts_of_PBEsol's_change_eV": {"initial_state": 0.22, "final_state": -0.17}, "size_check_eV": 0.0}, {"atom": "Si264", "which": "4.0 Å from the defect's centre", "place": "1.4 Å into the amorphous SiO₂ from interface 1", "bonds_angstrom": {"O176": 1.602, "O108": 1.609, "O107": 1.619, "O152": 1.642}, "iao_charge": 1.79, "Si 2p shift, eV": {"HSE06": 3.05, "r²SCAN": 3.16, "PBEsol": 2.79}, "parts_of_PBEsol's_shift_eV": {"initial_state": 1.12, "final_state": 1.67}, "change_eV": {"HSE06": 0.06, "r²SCAN": 0.06, "PBEsol": 0.05}, "parts_of_PBEsol's_change_eV": {"initial_state": 0.08, "final_state": -0.03}, "size_check_eV": 0.0}], "near_atoms_angstrom": {"Si94": [0.0, 0.0, 0.0], "Si89": [-1.11, -2.01, 0.13], "Si79": [1.49, -0.14, -1.75], "Si87": [-1.26, 1.95, 0.07], "O152": [1.54, -1.01, 2.37], "O101": [-1.39, -2.22, 1.75], "O99": [-1.84, 2.42, 1.57], "Si67": [0.08, -0.14, -3.62], "O105": [2.99, 1.19, 1.76], "Si76": [-2.76, 1.79, -1.69], "Si91": [0.21, 3.74, -0.05], "Si78": [-2.69, -2.06, -1.63], "Si82": [2.91, 1.71, -1.64], "Si277": [2.34, 0.29, 2.97], "Si84": [2.85, -2.08, -1.68], "Si96": [0.19, -3.91, 0.06], "O108": [1.14, -3.55, 1.34], "Si264": [2.01, -2.58, 2.29]}, "PBEsol's initial-state changes of the near atoms' lines, with no hole, eV": {"Si94 2p": 0.36, "Si89 2p": -0.03, "Si79 2p": 0.01, "Si87 2p": 0.17, "O152 1s": 0.22, "O101 1s": -0.01, "O99 1s": 0.02, "Si67 2p": 0.0, "O105 1s": 0.02, "Si76 2p": 0.11, "Si91 2p": 0.02, "Si78 2p": 0.0, "Si82 2p": -0.04, "Si277 2p": 0.05, "Si84 2p": -0.03, "Si96 2p": -0.01, "O108 1s": 0.02}}], "agreement_of_the_functionals_on_the_changes": {"margin": 0.1, "all methods": {"on_each_atom's_sign": {"agree": 2, "disagree": 0, "too_close_to_tell": 2}, "on_each_pair's_order": {"agree": 5, "disagree": 0, "too_close_to_tell": 1}}, "r²SCAN against HSE06": {"on_each_atom's_sign": {"agree": 2, "disagree": 0, "too_close_to_tell": 2}, "on_each_pair's_order": {"agree": 5, "disagree": 0, "too_close_to_tell": 1}, "mean_difference": -0.0475, "mean_absolute_difference_as_percent_of_the_mean_size": 7.1, "mean_absolute_difference_in_changes_between_atoms_as_percent_of_their_mean_size": 7.0}, "PBEsol against HSE06": {"on_each_atom's_sign": {"agree": 2, "disagree": 0, "too_close_to_tell": 2}, "on_each_pair's_order": {"agree": 5, "disagree": 0, "too_close_to_tell": 1}, "mean_difference": -0.135, "mean_absolute_difference_as_percent_of_the_mean_size": 20.1, "mean_absolute_difference_in_changes_between_atoms_as_percent_of_their_mean_size": 18.7}}, "median minutes for one hole on 32 CPUs, with each functional starting from the last one's orbitals": {"PBEsol": 13.5, "r²SCAN": 9.9, "HSE06": 49.6}, "run_times": ["single points of the ground state in VASP, in PBEsol, then r²SCAN, then HSE06, 3 runs (289 to 290 atoms): 4,164 to 11,000 s each on 32 vCPUs (AMD EPYC, Intel Xeon).", "single points with a core hole in VASP, in PBEsol, then r²SCAN, then HSE06, 22 runs (289 to 290 atoms): 3,469 to 9,970 s each on 32 vCPUs (AMD EPYC, Intel Xeon).", "single points with a core hole in VASP, in PBEsol, then r²SCAN (289 atoms): 2,247 s on 32 vCPUs (Intel Xeon)."]}